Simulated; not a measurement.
{"material": "MoTeSe on SnS₂", "family": "stacked monolayers of unlike semiconductors", "design": {"first": "SnS2", "second": "MoTeSe"}, "what": "The band offsets of one monolayer on another. The barrier for an electron is the second sheet's conduction edge less the first's, and for a hole the first's valence edge less the second's. Where a sheet's two faces are of different elements, the one named last faces the other sheet. A polar sheet's free structure may be given either way up. No sheet's stability was tested. Structures are Cartesian, in Å.", "method": "Each free sheet is relaxed in r²SCAN+rVV10 within its structure type, after a rough relaxation in PBEsol. Its band edges against the vacuum are HSE06's, with r²SCAN's shift by spin–orbit coupling. A slightly strained common cell, relaxed in r²SCAN+rVV10, adds the dipole that joining makes. It stands for a twisted or incommensurate stack, on which the spacing and binding depend. The sheets' mixing of states and screening of each other are left out, as are excitons, and an alloy is one ordered cell. All is in VASP, without spin polarisation.", "check_against_measurements": {"summary": "No barrier for electrons was scored against a measurement in this family. Five between dichalcogenides of Mo, W or Pt were missed by 0.07 eV on average (Baranowski 2017, Li 2021, Catanzaro 2023, Zhao 2024, Zhang 2025). The one that was found for another sheet, from MoS₂ into BN, is converted from two measurements for holes that disagree (Xing 2020, Huberich 2026), and the calculation is 1.3 eV under their mean. The barrier for holes failed its check, mostly through doubtful measurements that it missed by up to 2.8 eV, as from WSe₂ into SnS₂ (Zribi 2019). It was 0.4 to 0.5 eV too small into BN from three dichalcogenides (Ulstrup 2019, Sushko 2020, Magorrian 2022), and 0.4 too large from MoSe₂ into PbI₂ (Xiao 2020). From WS₂ into GaS it is 0.97 eV, against 0.58 for stoichiometric GaS and 0.92 for a sulphur-poor film (Lu 2021). The least change below is a guess from those misses. No binding energy was checked.", "properties": {"barrier for electrons": {"bar": "unchecked", "least_change_taken_as_resolved": "0.6 eV"}}, "failed": {"barrier for holes": "an error in a change of 1.12 eV, against a bar of 0.35 and 1.07 for predicting no change, mostly through three doubtful measurements among nine"}}, "first": {"name": "SnS2", "formula": "SnS2", "structure_type": "octahedra, like CdI₂", "edges_against_the_facing_vacuum_eV": {"r2SCAN": {"valence": -7.094, "conduction": -5.125}, "HSE06": {"valence": -7.396, "conduction": -4.936}, "HSE06_with_spin_orbit_shift": {"valence": -7.391, "conduction": -4.934}}, "edges_in_this_cell's_zone": ["0.28 Å⁻¹ from Γ", "M"], "gap_eV": 2.457, "least_direct_gap_eV": 2.74, "vacuum_rise_from_far_to_facing_side_eV": 0.0, "before_relaxing": {"symbols": ["S", "Sn", "S"], "cell": [[3.4892, 0.0, 0.0], [-1.7446, 3.021736, 0.0], [0.0, 0.0, 16.753491]], "positions": [[-0.0, 2.014491, 7.0], [0.0, 0.0, 8.376745], [1.7446, 1.007245, 9.753491]]}, "relaxed": {"symbols": ["S", "Sn", "S"], "cell": [[3.656027, 0.0, 0.0], [-1.828014, 3.166213, 0.0], [0.0, 0.0, 16.933342]], "positions": [[-0.0, 2.110808, 7.0], [-0.0, 0.0, 8.466671], [1.828014, 1.055404, 9.933342]]}}, "second": {"name": "MoTeSe", "formula": "MoTeSe", "structure_type": "trigonal prisms, like MoS₂", "edges_against_the_facing_vacuum_eV": {"r2SCAN": {"valence": -5.721, "conduction": -4.343}, "HSE06": {"valence": -5.924, "conduction": -4.208}, "HSE06_with_spin_orbit_shift": {"valence": -5.808, "conduction": -4.215}}, "edges_in_this_cell's_zone": ["K", "K"], "gap_eV": 1.592, "least_direct_gap_eV": 1.592, "vacuum_rise_from_far_to_facing_side_eV": 0.82, "before_relaxing": {"symbols": ["Se", "Mo", "Te"], "cell": [[3.3536, 0.0, 0.0], [-1.6768, 2.904303, 0.0], [0.0, 0.0, 17.613473]], "positions": [[-0.0, 1.936202, 7.0], [0.0, 0.0, 8.674731], [-0.0, 1.936202, 10.613473]]}, "relaxed": {"symbols": ["Se", "Mo", "Te"], "cell": [[3.423682, 0.0, 0.0], [-1.711841, 2.964995, 0.0], [0.0, 0.0, 17.458476]], "positions": [[-0.0, 1.976664, 7.0], [-0.0, 0.0, 8.606471], [-0.0, 1.976664, 10.458476]]}}, "alignment": "type II, with electrons in SnS₂ and holes in MoTeSe, 0.86 eV apart", "barriers_from_first_into_second_eV": {"electron": 0.728, "hole": -1.592}, "stack": {"principal_strains": [[-0.0126, -0.0126], [0.0131, 0.0131]], "spacing_A": 3.429, "rigid_binding_meV_per_A2": 14.9, "rise_of_second_sheet_by_the_dipole_eV": 0.009, "before_relaxing": {"symbols": ["S", "Sn", "S", "S", "Sn", "S", "S", "Sn", "S", "S", "Sn", "S", "S", "Sn", "S", "S", "Sn", "S", "S", "Sn", "S", "S", "Sn", "S", "S", "Sn", "S", "S", "Sn", "S", "S", "Sn", "S", "S", "Sn", "S", "Se", "Mo", "Te", "Se", "Mo", "Te", "Se", "Mo", "Te", "Se", "Mo", "Te", "Se", "Mo", "Te", "Se", "Mo", "Te", "Se", "Mo", "Te", "Se", "Mo", "Te", "Se", "Mo", "Te", "Se", "Mo", "Te", "Se", "Mo", "Te", "Se", "Mo", "Te", "Se", "Mo", "Te"], "cell": [[12.505584, 0.0, 0.0], [-6.252792, 10.830151, 0.0], [0.0, 0.0, 23.730818]], "positions": [[-1.042132, 9.025126, 7.0], [-3.126396, 9.025126, 8.466671], [-2.084264, 7.2201, 9.933342], [-1.042132, 5.415075, 7.0], [-3.126396, 5.415076, 8.466671], [-2.084264, 3.61005, 9.933342], [2.084264, 7.2201, 7.0], [0.0, 7.220101, 8.466671], [1.042132, 5.415075, 9.933342], [5.21066, 9.025126, 7.0], [3.126396, 9.025126, 8.466671], [4.168528, 7.2201, 9.933342], [2.084263, 3.61005, 7.0], [0.0, 3.61005, 8.466671], [1.042132, 1.805025, 9.933342], [5.210659, 5.415075, 7.0], [3.126396, 5.415076, 8.466671], [4.168528, 3.61005, 9.933342], [-4.168528, 7.2201, 7.0], [6.252792, 7.220101, 8.466671], [7.294924, 5.415075, 9.933342], [2.084263, -0.0, 7.0], [0.0, 0.0, 8.466671], [-5.21066, 9.025125, 9.933342], [5.210659, 1.805025, 7.0], [3.126396, 1.805025, 8.466671], [4.168528, -1e-06, 9.933342], [8.337055, 3.61005, 7.0], [6.252792, 3.61005, 8.466671], [7.294924, 1.805025, 9.933342], [8.337055, -0.0, 7.0], [6.252792, 0.0, 8.466671], [1.042132, 9.025125, 9.933342], [-1.042133, 1.805025, 7.0], [9.379188, 1.805025, 8.466671], [10.42132, -1e-06, 9.933342], [7.043776, 5.723923, 13.272342], [7.52476, 7.667797, 14.878813], [7.043776, 5.723923, 16.730818], [8.005744, 2.391569, 13.272342], [8.486728, 4.335443, 14.878813], [8.005744, 2.391569, 16.730818], [2.71492, 9.889366, 13.272342], [9.448696, 1.003089, 14.878813], [2.71492, 9.889366, 16.730818], [3.676888, 6.557011, 13.272342], [4.157872, 8.500885, 14.878813], [3.676888, 6.557011, 16.730818], [4.638856, 3.224657, 13.272342], [5.11984, 5.168531, 14.878813], [4.638856, 3.224657, 16.730818], [-0.651968, 10.722454, 13.272342], [6.081808, 1.836177, 14.878813], [-0.651968, 10.722454, 16.730818], [0.31, 7.3901, 13.272342], [0.790984, 9.333974, 14.878813], [0.31, 7.3901, 16.730818], [1.271968, 4.057746, 13.272342], [1.752952, 6.00162, 14.878813], [1.271968, 4.057746, 16.730818], [2.233936, 0.725392, 13.272342], [2.71492, 2.669266, 14.878813], [2.233936, 0.725392, 16.730818], [-3.056888, 8.223189, 13.272342], [-2.575904, 10.167062, 14.878813], [-3.056888, 8.223189, 16.730818], [-2.09492, 4.890834, 13.272342], [-1.613936, 6.834708, 14.878813], [-2.09492, 4.890834, 16.730818], [11.372632, 1.55848, 13.272342], [-0.651968, 3.502354, 14.878813], [11.372632, 1.55848, 16.730818], [6.081808, 9.056277, 13.272342], [0.31, 0.17, 14.878813], [6.081808, 9.056277, 16.730818]]}, "relaxed": {"symbols": ["S", "Sn", "S", "S", "Sn", "S", "S", "Sn", "S", "S", "Sn", "S", "S", "Sn", "S", "S", "Sn", "S", "S", "Sn", "S", "S", "Sn", "S", "S", "Sn", "S", "S", "Sn", "S", "S", "Sn", "S", "S", "Sn", "S", "Se", "Mo", "Te", "Se", "Mo", "Te", "Se", "Mo", "Te", "Se", "Mo", "Te", "Se", "Mo", "Te", "Se", "Mo", "Te", "Se", "Mo", "Te", "Se", "Mo", "Te", "Se", "Mo", "Te", "Se", "Mo", "Te", "Se", "Mo", "Te", "Se", "Mo", "Te", "Se", "Mo", "Te"], "cell": [[12.505584, 0.0, 0.0], [-6.252792, 10.830151, 0.0], [0.0, 0.0, 23.819196]], "positions": [[-1.043231, 9.024168, 7.001358], [-3.126931, 9.0253, 8.483912], [-2.081557, 7.217687, 9.967049], [-1.040624, 5.413724, 7.000761], [-3.125485, 5.415183, 8.482699], [10.420541, 3.605089, 9.966054], [2.084152, 7.221283, 7.00104], [0.000154, 7.219961, 8.485164], [1.041282, 5.418841, 9.966702], [5.210739, 9.025384, 7.000199], [3.126232, 9.02604, 8.483491], [4.172971, 7.224883, 9.961034], [2.082487, 3.608158, 7.000035], [0.000408, 3.609335, 8.48321], [1.040918, 1.807637, 9.968377], [5.212191, 5.415367, 7.0], [3.125833, 5.414626, 8.482236], [4.1648, 3.61407, 9.958684], [8.336229, 7.221574, 7.0004], [6.25226, 7.221103, 8.481221], [7.296708, 5.411598, 9.956593], [2.084396, 0.000636, 7.000386], [-0.000444, 0.000464, 8.48336], [7.300423, 9.024313, 9.965263], [5.209036, 1.806501, 7.00036], [3.125647, 1.803983, 8.482493], [-2.087663, 10.830717, 9.967244], [8.33701, 3.607807, 7.000006], [6.253166, 3.60971, 8.480586], [7.290102, 1.801548, 9.962418], [8.33954, 0.000379, 7.000596], [6.252887, -0.000145, 8.484338], [1.042062, 9.025511, 9.968839], [11.463267, 1.80565, 7.000035], [9.380314, 1.80528, 8.482666], [4.169278, 10.829241, 9.968302], [7.041275, 5.726923, 13.404303], [7.524014, 7.669458, 14.985476], [7.043707, 5.724012, 16.819196], [8.009701, 2.394667, 13.396817], [8.487362, 4.336528, 14.986059], [8.005676, 2.391687, 16.818496], [2.713797, 9.888316, 13.389732], [9.449759, 1.002959, 14.983719], [2.715227, 9.889258, 16.818359], [3.67324, 6.5529, 13.398086], [4.156862, 8.500516, 14.984606], [3.676814, 6.556873, 16.818666], [4.642905, 3.221291, 13.400698], [5.119117, 5.167997, 14.987545], [4.63887, 3.224613, 16.818855], [-0.648686, 10.722108, 13.390652], [6.08363, 1.835561, 14.985884], [-0.651903, 10.722615, 16.818272], [0.308639, 7.389028, 13.388469], [0.791339, 9.333462, 14.983821], [0.309866, 7.38998, 16.818002], [1.272746, 4.055522, 13.391721], [1.751618, 6.000486, 14.984826], [1.272095, 4.05785, 16.818409], [2.235743, 0.722935, 13.389923], [2.714878, 2.66812, 14.984587], [2.233892, 0.72532, 16.818042], [-3.057972, 8.225874, 13.390916], [-2.575463, 10.167526, 14.983757], [-3.05687, 8.223127, 16.818224], [-2.09483, 4.895289, 13.392447], [-1.614393, 6.835677, 14.984032], [-2.094975, 4.890768, 16.818248], [11.372496, 1.559599, 13.388667], [-0.652063, 3.502253, 14.983227], [11.372595, 1.558521, 16.817882], [6.077512, 9.056435, 13.392494], [0.309748, 0.170384, 14.982777], [6.081816, 9.056417, 16.818111]]}}, "run_times": ["r²SCAN+rVV10 relaxation of a free sheet in VASP, on 9×9 k-points, 2 runs (3 atoms): 256 to 276 s each on 16 vCPUs (AMD EPYC, Intel Xeon).", "r²SCAN and HSE06 bands of a free sheet in VASP, on 18×18 k-points, 2 runs (3 atoms): 174 to 312 s each on 16 vCPUs (Intel Xeon).", "r²SCAN bands of a free sheet with spin–orbit coupling in VASP, on 36×36 k-points, 2 runs (3 atoms): 240 to 416 s each on 16 vCPUs (Intel Xeon).", "r²SCAN+rVV10 search for the stack's spacing in VASP, on 2×2 k-points (75 atoms): 1,868 s on 60 vCPUs (AMD EPYC).", "r²SCAN+rVV10 relaxation of the stack in VASP, on 2×2 k-points (75 atoms): 1,614 s on 60 vCPUs (AMD EPYC).", "r²SCAN+rVV10 energy and dipole of the stack in VASP, on 2×2 k-points (75 atoms): 1,023 s on 60 vCPUs (Intel Xeon).", "r²SCAN+rVV10 energy and dipole of the stack's lower sheet in VASP, on 2×2 k-points (36 atoms): 593 s on 60 vCPUs (AMD EPYC).", "r²SCAN+rVV10 energy and dipole of the stack's upper sheet in VASP, on 2×2 k-points (39 atoms): 403 s on 60 vCPUs (Intel Xeon)."]}